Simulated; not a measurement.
{"formula": "Rb3Pr3P4S16", "space_group": "P-1", "property": "point defect", "of": {"defect": "Ba on Rb's site", "site": ["Rb", "2i", 0.231, 0.4207, 0.6492]}, "method": {"name": "HSE06 supercell at one k-point, with the atoms held where r²SCAN+rVV10 left them after a search in PBEsol, and corrected for its size", "program": "VASP 6.6.1, with our DFT code for the band gap and the permittivities, and pydefect 0.10.1 for the correction"}, "notes": ["Only the nearest neighbours are listed, so longer bonds may be left out.", "The remaining notes are on the crystal's structure and ground state.", "Pr is calculated as trivalent, with its 4f electrons held in the core, so their moment and levels are left out. Its PAW file is pslibrary's, regenerated with an added f projector that was set by agreement with VASP.", "The gap in r²SCAN+rVV10 is usually too narrow, but the 4f levels that are left out, above all Pr's and Tb's, can really lie inside a wide gap, and make the real one narrower still."], "caution": "Some of these results are doubtful; see the notes after them.", "values": {"host_band_gap_eV": 3.27, "stable_charges": [1, 0], "further_charges_may_be_stable": true, "transition_levels": [{"charges": "+1/0", "above_valence_band_eV": null, "below_conduction_band_eV": null}]}, "structure": {"cell": {"a": 9.267, "b": 10.505, "c": 14.499, "alpha": 83.52, "beta": 87.93, "gamma": 80.34}, "sites": [["Rb", "2i", 0.1105, 0.1901, 0.2537], ["Rb", "2i", 0.231, 0.4207, 0.6492], ["Rb", "2i", 0.2934, 0.9181, 0.923], ["Pr", "2i", 0.2462, 0.4685, 0.9978], ["Pr", "2i", 0.2571, 0.7193, 0.2644], ["Pr", "2i", 0.2681, 0.9836, 0.5254], ["P", "2i", 0.0329, 0.2791, 0.9021], ["P", "2i", 0.0528, 0.7465, 0.489], ["P", "2i", 0.4944, 0.4281, 0.1848], ["P", "2i", 0.4928, 0.0647, 0.6853], ["S", "2i", 0.0011, 0.6839, 0.9612], ["S", "2i", 0.0589, 0.9133, 0.3959], ["S", "2i", 0.0581, 0.876, 0.1244], ["S", "2i", 0.0752, 0.5581, 0.1751], ["S", "2i", 0.1279, 0.5891, 0.4228], ["S", "2i", 0.1569, 0.2522, 0.4667], ["S", "2i", 0.1799, 0.747, 0.6011], ["S", "2i", 0.252, 0.2593, 0.883], ["S", "2i", 0.2732, 0.0803, 0.7038], ["S", "2i", 0.2862, 0.6311, 0.8281], ["S", "2i", 0.3957, 0.9414, 0.1949], ["S", "2i", 0.3943, 0.2885, 0.1389], ["S", "2i", 0.43, 0.4662, 0.314], ["S", "2i", 0.4436, 0.6016, 0.0959], ["S", "2i", 0.4476, 0.1016, 0.3789], ["S", "2i", 0.4511, 0.7852, 0.4058]], "relaxed_in": "r²SCAN+rVV10", "starting_structure": "a measured one from the Crystallography Open Database"}, "ground_state": {"method": "r²SCAN+rVV10", "program": "our DFT code", "energy_above_hull_meV_per_atom": 0, "magnetic_order_without_4f_moments": "none"}, "notes_on_the_results": {"notes": ["Charges from +1 to −1 were calculated, in a supercell of 104 atoms whose images lie 12.8 Å apart. There, at one mean-value k-point, away from Γ, VASP relaxed twelve defect structures with PBEsol, and then, with r²SCAN+rVV10, the best at each charge that the defect held. A relaxation stops, often at its first step in the second functional, once it is predicted to gain under 4 meV more in the first or 8 meV in the second, and that gain is counted. One that runs out of steps may have up to 50 meV left. The size correction (after Kumagai and Oba) uses a static permittivity of 6.2 to 9.6 by axis. Of three sites it is on the one that is lowest at a charge of +1, by 0.30 and 0.52 eV in PBEsol. Its other charges were started only there, and on another site its levels may differ.", "VASP then ran HSE06 on two of the defect's structures and on the perfect cell, with the atoms held. Those are the states that were stable in r²SCAN or might become so, and the hybrid hasn't tested any other charge. The valence-band top is the perfect cell's highest level, moved by r²SCAN's step from its k-point to the true top, and the gap of 3.3 eV is HSE06's by our DFT code. The 4f electrons of Pr are held in the core, so any band edge, level or trapping that they would bring is left out.", "As the Fermi level rises through the gap, the defect's charge goes from +1 to 0. (+1/0) isn't settled: at a charge of 0, the search for a trapped electron found only one that has at most a quarter of its orbital on any one atom, and whose depth this method can't give. Such a carrier can still be a small polaron that one atom shares with its neighbours. By r²SCAN or r²SCAN+rVV10, with the self-interaction taken out, most that we examined had over two thirds of their orbital on seven atoms. It isn't known whether the defect can turn negative.", "Counting from the valence-band top, the study from r²SCAN+rVV10's energies, in the same gap, has (+1/0) not settled.", "At a charge of +1, it has 10 S at 3.34 to 3.71 Å and 3 P at 4.01 to 4.04 Å, where Rb had 10 S at 3.38 to 3.74 Å and 3 P at 4.05 to 4.09 Å.", "In HSE06 some of the charge is in a band at a charge of 0, so that state is left out.", "At a charge of −1 the extra electrons spread widely from each of the search's usual starting structures that settled in PBEsol, whose conduction band lies too low. So four distorted starting structures were relaxed again at a k-point where that band lies 0.08 eV higher. None gave a settled structure with those electrons localised in the gap. A DX centre isn't ruled out.", "These further numbers aren't settled. A state at a charge of 0 isn't counted, since some of the charge is in a band. If it is counted, then by HSE06's own states, at +1 and 0, (+1/0) lies 0.26 eV below the conduction-band bottom. The energy of an electron in a wide orbital depends on the cell. At its one k-point, the perfect crystal's lowest empty level lies 0.00 eV above the conduction-band bottom, and the electron gains up to 0.05 eV by exchange with itself.", "HSE06 often makes so wide a gap too narrow, by a few tenths of an eV or, in the widest, by over 2 eV, so levels may lie further from one edge or both than is given, and one just inside the true gap may be missed."], "on_the_method": {"known_error": "Twenty donors' levels were 0.13 eV from measured ones on average, but the eight deeper than 0.1 eV were 0.3 off and the worst 1.2."}}, "run_times": {"this_property": ["Our DFT code, r²SCAN single point, 2 runs (52 atoms): 21 s (8 k-points) and 33 s (32 k-points) on 16 vCPUs (Intel Xeon).", "Our DFT code, r²SCAN single point with band energies, 4 runs (52 atoms): from 17 s (18 k-points, bands at 4 k-points) to 90 s (8 k-points, bands at 41 k-points) on 16 vCPUs (Intel Xeon), summing to 3.5 min.", "Our DFT code, HSE06 single point with band energies (52 atoms, 4 k-points, bands at 3 k-points): 13 min on 32 vCPUs (Intel Xeon).", "Our DFT code, r²SCAN DFPT Γ-point phonons, permittivity and Born charges with their ground state (52 atoms, 12 k-points, 16-point k-mesh for the field's response in a reduced basis): 2.4 h on 16 vCPUs (AMD EPYC).", "pydefect, finite-size charge corrections, 19 runs: 2 to 9 s each on 4 vCPUs, summing to 59 s.", "Its runs, timed or not, include those on the perfect crystal, and the semilocal search for the defect's structures."]}}